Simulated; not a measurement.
{"formula": "In2Se3", "space_group": "P-3m1", "property": "thermal expansion", "method": {"name": "harmonic phonons by finite displacements in r²SCAN+rVV10", "program": "Our DFT code for the forces and phonopy 4.13 for the interpolation, with our own scripts for the force constants and sums", "known_error": "In our tests of r²SCAN, 11 of 136 crystals with a measured structure had an imaginary mode, and in 7 crystals whose lowest mode was at 20i to 73i cm⁻¹, VASP's lay within 9 cm⁻¹ of it."}, "notes": ["The remaining notes are on the crystal's structure and ground state.", "A real form can lie above another if it is made at high pressure or temperature. DFT can also misrank two forms, as r²SCAN puts rutile above anatase, and hcp Co above bcc."], "caution": "Some of these results are doubtful; see the notes after them.", "structure": {"cell": {"a": 3.955, "c": 9.547}, "sites": [["In", "2d", "1/3", "2/3", 0.1947], ["Se", "1a", 0, 0, 0], ["Se", "2d", "1/3", "2/3", 0.6661]], "relaxed_in": "r²SCAN+rVV10", "starting_structure": "a calculated one from the Materials Project"}, "values": {"mean_linear_expansion_at_300_K_1e-6_per_K": null}, "ground_state": {"method": "r²SCAN+rVV10", "program": "our DFT code", "energy_above_hull_meV_per_atom": 20, "magnetic_order": "none"}, "notes_on_the_results": {"notes": ["No expansion was calculated, since the quasi-harmonic approximation needs every phonon to be real.", "With so small a gap the electrons are smeared by 0.15 eV, as a metal's are, which can put some of them across it.", "There are imaginary modes at 4 of the 4 wavevectors that were calculated. The lowest calculated mode is 75i cm⁻¹ at A. It has 88% of its kinetic energy on Se and 12% on In, and moves the atoms mostly perpendicular to c. Se moves furthest. So the crystal would distort at 0 K, unless zero-point motion prevents it. Heat can make such a structure stable, which harmonic phonons can't show.", "The remaining notes are on the crystal's structure and ground state.", "The crystal lies 20 meV per atom above another structure of this formula, one built by analogy with a form of In₂S₃, in space group I4_1/amd.", "In r²SCAN+rVV10, a gap as narrow as this crystal's is often half the real one, or less."]}, "run_times": {"this_property": ["Our DFT code, r²SCAN+rVV10 single point (5 atoms, 1,152 k-points): 18 s on 4 vCPUs (AMD EPYC).", "Our DFT code, r²SCAN+rVV10 single point, 21 runs: from 21 s (5 atoms, 1,152 k-points) to 58 s (10 atoms, 576 k-points) on 16 vCPUs (AMD EPYC), summing to 14 min.", "phonopy, phonon spectrum and thermal properties from given force constants (5 atoms): 2 s on 4 vCPUs (AMD EPYC).", "phonopy, phonon density of states from given force constants (5 atoms): 2 s on 4 vCPUs (AMD EPYC).", "Together these used 3.8 vCPU-hours."]}}